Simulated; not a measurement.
{"formula": "Cs2Ag2ThS4", "space_group": "C2/m", "property": "orbital make-up of the electronic states", "method": {"name": "r²SCAN+rVV10, with Löwdin's projections of the states", "program": "our DFT code", "known_error": "In our tests on 61 crystals, our DFT code and VASP agreed within 0.05 eV on a centre and 1 point on a share nine times in ten, but another choice of orbitals often changes a share by 10 to 60% of itself, and typically moves a centre by 0.1 eV, or by 0.3 for an early metal's d and 0.7 for a metal's p."}, "notes": ["Our DFT code projects the states on free atoms' orbitals, made orthogonal by Löwdin's method, and our own script averages over energy, so counts and shares are approximate.", "A shell's centre is the mean energy of the middle 80% of its filled states, over all its element's atoms, and its marks are the means around their 10% and 90% points. Its count includes its share of the bonds, so a formally empty shell has one too.", "Energies are from the valence-band top, and states are counted down to −12 eV, or −17 for Cs 5p, Th 6d and S 3p. A shell may have gaps between its marks, so its centre is a mean and needn't be a level. Weight in a distant band can pull a mark far out, and the centre too.", "The shares of the highest filled and the lowest empty state are means over any states that are degenerate with them. Those within 0.3 eV can differ, since a flatter band nearby can outweigh that state.", "In reality the 5f states of Th are much changed by spin–orbit coupling and by correlation, which are left out, so their figures are only a rough guide.", "The rest of the states lies in shells that aren't named, such as most elements' outer s, or in no orbital, as between the atoms. Most metals' empty p shells aren't projected on, so their neighbours' counts and shares take in part of that weight.", "The empty d shell of Cs isn't projected on, so the other atoms' shares take in part of that weight.", "The d shell of Th is wide enough to take in part of the neighbours' states, so its weight in the filled states can be too high.", "The f shell of Th is empty in the free atom, so its count is mixed in from other states, and its weight in the filled states depends much on the projection.", "r²SCAN puts the empty f levels of Th too low, so their share of the lowest empty states can be too high.", "These states are calculated without spin–orbit coupling, which would split Cs 5p, Th 5f and Th 6d.", "The remaining notes are on the crystal's structure and ground state.", "r²SCAN+rVV10 puts Cu's and Ag's filled d levels too high, so such a compound's gap is typically 0.6 to 1.1 eV too narrow, and can close."], "structure": {"cell": {"a": 15.277, "b": 4.215, "c": 8.156, "beta": 108.83}, "sites": [["Cs", "4i", 0.1378, 0, 0.5664], ["Ag", "4i", 0.3189, 0, 0.017], ["Th", "2a", 0, 0, 0], ["S", "4i", 0.1904, 0, 0.175], ["S", "4i", 0.4858, 0, 0.2227]], "relaxed_in": "r²SCAN+rVV10", "starting_structure": "a calculated one from the Alexandria database"}, "values": {"filled_shells": {"Cs 5p": {"electrons_per_atom": 6.0, "centre_eV": -8.52, "lower_mark_eV": -8.9, "upper_mark_eV": -8.1}, "Ag 4d": {"electrons_per_atom": 9.8, "centre_eV": -3.55, "lower_mark_eV": -4.5, "upper_mark_eV": -1.5}, "Th 6d": {"electrons_per_atom": 2.3, "centre_eV": null, "lower_mark_eV": null, "upper_mark_eV": -1.6}, "Th 5f": {"electrons_per_atom": 0.7, "centre_eV": -1.59, "lower_mark_eV": -4.6, "upper_mark_eV": -0.7}, "S 3p": {"electrons_per_atom": 4.9, "centre_eV": -2.32, "lower_mark_eV": -4.3, "upper_mark_eV": -0.7}}, "shares_within_0.3_eV_of_the_valence_band_top_percent": {"S 3p": 66, "Ag 4d": 27, "Th 6d": 3, "Th 5f": 2, "the rest": 2}, "shares_within_0.3_eV_of_the_conduction_band_bottom_percent": {"Th 6d": 62, "S 3p": 8, "Th 5f": 5, "Ag 4d": 1, "the rest": 23}, "shares_of_the_highest_filled_state_percent": {"S 3p": 69, "Ag 4d": 25, "Th 5f": 4, "the rest": 2}, "shares_of_the_lowest_empty_state_percent": {"Th 6d": 61, "S 3p": 8, "Ag 4d": 1, "the rest": 30}}, "ground_state": {"method": "r²SCAN+rVV10", "program": "our DFT code", "energy_above_hull_meV_per_atom": 0, "magnetic_order": "none"}, "notes_on_the_results": {"notes": ["Part of Th 6d lies far down, among the s bands, which pull its lower mark down to −12.3 eV, and can pull its centre too, which comes out at −4.05 eV, so neither is given as a value.", "The highest energy at which Cs 5p holds most of the states is −8.11 eV, and the next band begins 3.25 eV above that."]}, "run_times": {"this_property": ["Our DFT code, r²SCAN+rVV10 single point with density of states (9 atoms, 144 k-points, 1,372-point k-mesh for the density of states): 59 s on 16 vCPUs (Intel Xeon)."]}}